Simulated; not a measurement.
{"formula": "CdZnTe2", "space_group": "Cm", "property": "piezoelectric response", "method": {"name": "r²SCAN+rVV10, from the Berry phases and stresses of strained cells, the Born charges and the vibrations at Γ, at 0 K, with the response to a field in r²SCAN", "program": "dft", "known_error": "In our tests of r²SCAN on three crystals like wurtzite, d₃₃ was 2 to 20% from the measured one, and a soft crystal's coefficients, or those whose electrons' and atoms' parts largely cancel, can be much further off."}, "notes": ["The coefficients are the independent ones of one domain, in Voigt's notation, with x along a and y in the plane of a and b. e is for a held strain, and d for a free crystal.", "The values leave out spin–orbit coupling.", "The remaining notes are on the crystal's structure and ground state.", "The gap in r²SCAN+rVV10 is typically 20 to 30% too narrow, by our tests.", "With spin–orbit coupling a gap in r²SCAN+rVV10 is usually too narrow, so it needn't be nearer the real one than the gap without."], "caution": "Some of these results are doubtful; see the notes after them.", "values": {"largest_longitudinal_e_C_per_m2": 0.05, "largest_longitudinal_d_pC_per_N": 0.9, "largest_shear_d_pC_per_N": 1.7, "size_of_hydrostatic_d_pC_per_N": 0.2, "largest_longitudinal_g_mV_m_per_N": 10.0, "largest_thickness_coupling_k2_percent": 0.0, "largest_shear_thickness_coupling_k2_percent": 0.1, "largest_clamped_film_e31f_C_per_m2": 0.05, "largest_harvesting_figure_GPa": 0.0, "e_C_per_m2": {"e11": 0.05, "e12": -0.01, "e13": -0.02, "e15": 0.02, "e24": -0.03, "e26": -0.01, "e31": 0.0, "e32": -0.03, "e33": 0.01, "e35": -0.03}, "d_pC_per_N": {"d11": 0.9, "d12": -0.2, "d13": -0.6, "d15": 0.5, "d24": -1.5, "d26": -0.2, "d31": 0.2, "d32": -0.5, "d33": 0.2, "d35": -1.2}, "elastic_constants_GPa": {"C11": 80.2, "C12": 27.5, "C13": 34.1, "C22": 74.9, "C23": 37.1, "C33": 72.5, "C44": 22.3, "C55": 19.2, "C66": 13.7, "C15": 2.2, "C25": 5.2, "C35": -7.7, "C46": 5.4}}, "structure": {"cell": {"a": 14.74, "b": 4.433, "c": 7.747, "beta": 99.74}, "sites": [["Cd", "2a", 0, 0, 0], ["Cd", "2a", 0.2449, 0, 0.7371], ["Zn", "2a", 0.4938, 0, 0.4858], ["Zn", "2a", 0.7488, 0, 0.2468], ["Te", "2a", 0.1938, 0, 0.0712], ["Te", "2a", 0.4383, 0, 0.7911], ["Te", "2a", 0.6753, 0, 0.5347], ["Te", "2a", 0.9306, 0, 0.3174]], "relaxed_in": "r²SCAN+rVV10", "starting_structure": "a calculated one from the Alexandria database"}, "ground_state": {"method": "r²SCAN+rVV10", "program": "dft", "energy_above_hull_meV_per_atom": 8, "magnetic_order": "none"}, "notes_on_the_results": {"notes": ["The longitudinal e is largest in size along (x, y, z) = (0.99, 0.00, 0.12), at +0.05 C/m². Of that, −0.72 comes from the electrons with the atoms held, and +0.77 from the atoms' shifts, to which the vibration at 151 cm⁻¹ (53% Te and 43% Cd, by kinetic energy) gives +0.47.", "A plate's most nearly longitudinal thickness vibration has a coupling k² of under 0.1%, however the plate is cut. A shear thickness vibration's k² is up to 0.1%, with the normal along (x, y, z) = (−0.89, 0.00, 0.45). Its motion is along (x, y, z) = (0.46, 0.00, 0.89), with an e of 0.04 C/m² in size and a stiffness at zero field of 25.2 GPa. The static permittivity along that normal is 10.5.", "In a film that its substrate holds in the plane, the transverse coefficient e₃₁,f, which is the charge on its faces for a stretch in the plane, is up to 0.05 C/m² in size, with the film's normal along (x, y, z) = (−0.48, 0.00, 0.87). The harvesting figure e₃₁,f²/ε is under 0.1 GPa.", "In size, the largest longitudinal d is 0.9 pC/N, along (x, y, z) = (0.99, 0.00, 0.11). The largest voltage coefficient g of a plate with electrodes on its faces, which is d over the free crystal's permittivity, both along its normal, is 10.0 mV m/N, along (x, y, z) = (0.99, 0.00, 0.11). The largest shear coefficient of any cut is 1.7 pC/N in size, with the field along (x, y, z) = (−0.89, 0.00, 0.45), and the shear in a plane that contains the field. The hydrostatic coefficient, which is the polarisation that an equal pressure on all sides gives, is 0.2 pC/N in size.", "No total e here reaches 0.1 C/m², and two programs' values can differ by 0.02 C/m², so e and the figures that follow from it are rough."]}, "run_times": {"this_property": ["r²SCAN+rVV10 finite-difference Γ-point phonons with their ground state (8 atoms, 96 k-points): 2.3 min on 16 vCPUs (AMD EPYC).", "r²SCAN DFPT permittivity and Born charges with their ground state (8 atoms, 96 k-points, 432-point k-mesh for the density and further k-points of its own for the field's response): 2.3 min on 16 vCPUs (AMD EPYC).", "r²SCAN+rVV10 single point with Berry-phase polarisation, 9 runs (8 atoms, 320 k-points): 57 s to 2.6 min each on 16 vCPUs, summing to 14 min.", "Together these used 4.9 vCPU-hours."]}}